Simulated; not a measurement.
{"formula": "Sr2ZrTaO6", "space_group": "C2/m", "property": "electric field gradients and quadrupole couplings", "method": {"name": "r²SCAN", "program": "dft", "known_error": "In our tests on 74 crystals, 83 quadrupole couplings of various elements lay typically 10% from the measured ones, and within 25% four times in five, though small ones can be far off."}, "notes": ["The gradients are for atoms at rest. Vzz is the tensor's principal value of largest size. A coupling is the size of eQVzz/h, for the isotope's tabulated quadrupole moment Q (Stone, IAEA, INDC(NDS)-0833, 2021). A site's number counts its element's sites in the structure's order.", "Spin–orbit coupling is left out, which can move the gradients at and beside Ta. In our tests it moved some heavy elements' by next to nothing, and Bi's in Bi₂Se₃ by over half."], "caution": "Some of these results are doubtful; see the notes after them.", "structure": {"cell": {"a": 9.946, "b": 5.759, "c": 5.79, "beta": 125.45}, "sites": [["Sr", "4i", 0.2494, 0, 0.7438], ["Zr", "2a", 0, 0, 0], ["Ta", "2d", 0, 0.5, 0.5], ["O", "4i", 0.2561, 0, 0.1942], ["O", "8j", 0.0329, 0.2551, 0.2891]], "relaxed_in": "r²SCAN", "starting_structure": "a calculated one from the Alexandria database"}, "values": {"sites": {"Sr": {"Vzz_1e21_V_per_m2": -2.95, "asymmetry": 0.44, "isotope": "87Sr", "quadrupole_coupling_size_MHz": 21.8, "highest_NQR_line_MHz": 3.57}, "Zr": {"Vzz_1e21_V_per_m2": -1.09, "asymmetry": 0.56, "isotope": "91Zr", "quadrupole_coupling_size_MHz": 4.66, "highest_NQR_line_MHz": 1.33}, "Ta": {"Vzz_1e21_V_per_m2": -1.72, "asymmetry": 0.61, "isotope": "181Ta", "quadrupole_coupling_size_MHz": 132, "highest_NQR_line_MHz": 27.2}, "O1": {"Vzz_1e21_V_per_m2": 0.87, "asymmetry": 0.54, "Vzz_axis": "along b", "isotope": "17O", "quadrupole_coupling_size_MHz": 0.536, "highest_NQR_line_MHz": 0.153}, "O2": {"Vzz_1e21_V_per_m2": -0.59, "asymmetry": 0.53, "Vzz_axis": "at 23° to its shortest bond (to Ta)", "isotope": "17O", "quadrupole_coupling_size_MHz": 0.365, "highest_NQR_line_MHz": 0.105}}}, "ground_state": {"method": "r²SCAN", "program": "dft", "energy_above_hull_meV_per_atom": 47, "magnetic_order": "none"}, "notes_on_the_results": {"notes": ["By Löwdin's projections, O1's p orbital along the axis of Vzz holds 1.67 electrons, and the two across it 1.66 each on average; O2's p orbital along the axis of Vzz holds 1.65 electrons, and the two across it 1.67 each on average. These counts move charge from anions to cations, so they compare only between sites with like neighbours, and to about 0.03 electron. In our tests an imbalance of under 0.2 electron followed the gradient poorly.", "At Sr, Zr and Ta, a coarser mesh of k-points may change the gradient by up to a quarter, or by 0.04 × 10²¹ V/m² where it is small.", "The remaining notes are on the crystal's structure and ground state.", "The crystal's relaxation began in space group P-1 with 10 atoms in the primitive cell, and ended within 0.03 Å of the higher symmetry of space group C2/m."]}, "run_times": {"this_property": ["r²SCAN single point with electric field gradients, 2 runs (10 atoms): 24 s (11×11×11 k-mesh) and 41 s (14×14×14 k-mesh) on 16 vCPUs (AMD EPYC).", "r²SCAN single point (10 atoms, 9×9×9 k-mesh): 22 s on 16 vCPUs (AMD EPYC).", "Together these used 23 vCPU-minutes."]}}